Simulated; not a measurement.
{"formula": "BeCdGe2P4", "space_group": "I-4", "property": "large polarons", "method": {"name": "r²SCAN, by Fröhlich's model and Feynman's solution of it, from the band masses, the Born charges and the vibrations at Γ", "program": "dft", "known_error": "In our tests on six simple semiconductors and halides, the electrons' coupling lay within 20% of the value that follows from measurements in five (listed by Devreese, arXiv:cond-mat/0004497) and was half of it in CuCl (whose measured phonon we took from memory), and holes, edges of d or f bands and compounds of Pb, Bi or Po weren't tested."}, "notes": ["Masses are in electron masses, at the polar phonons' energy from each band edge, and α is the Fröhlich coupling. The model leaves out short-range forces, which can trap a carrier whatever its α.", "Here k is in the reciprocal vectors of the cell that is given.", "The remaining notes are on the crystal's structure and ground state.", "The gap in r²SCAN is typically 20 to 30% too narrow, by our tests."], "caution": "Some of these results are doubtful; see the notes after them.", "structure": {"cell": {"a": 5.444, "c": 10.735}, "sites": [["Be", "2a", 0, 0, 0], ["Cd", "2c", 0, 0.5, 0.25], ["Ge", "2b", 0, 0, 0.5], ["Ge", "2d", 0, 0.5, 0.75], ["P", "8g", 0.2247, 0.2538, 0.8854]], "relaxed_in": "r²SCAN", "starting_structure": "a calculated one from the Open Quantum Materials Database"}, "values": {"electron_frohlich_coupling": 0.129, "electron_polaron_binding_meV": 5.9, "electron_polaron_mass_m_e": 0.28, "hole_frohlich_coupling": 0.149, "hole_polaron_binding_meV": 6.9, "hole_polaron_mass_m_e": 0.35, "mean_longitudinal_polar_phonon_meV": 46}, "ground_state": {"method": "r²SCAN", "program": "dft", "energy_above_hull_meV_per_atom": 44, "magnetic_order": "none"}, "notes_on_the_results": {"notes": ["ε∞ is 10.39 and ε₀ is 12.1, and 1/ε∞ − 1/ε₀, as a mean over directions, is 0.0139. The longitudinal polar modes that screen most lie between 34 and 65 meV.", "Electrons, at the zone-boundary point k = (0.5, 0.5, 0): the conductivity mass is 0.28, and α uses ⟨√m⟩² = 0.28. Summed over the polar modes, α is 0.13, and with a mean phonon of 46 meV the length √(ħ/2mω) is 17.2 Å. The polaron is bound by 5.9 meV, and its mass is 0.28. Another valley at the zone-boundary point k = (0, 0, 1), 0.07 eV further from the gap, is left out.", "Holes, at Γ: the conductivity mass is 0.34, and α uses ⟨√m⟩² = 0.38, over 2 bands. Summed over the polar modes, α is 0.15, and with a mean phonon of 46 meV the length √(ħ/2mω) is 14.8 Å. The polaron is bound by 6.9 meV, and its mass is 0.35. By direction and band, the masses run from about 0.11 to 1.8 or more, so one mass stands for them only roughly.", "With so narrow a calculated gap, ε∞ and a light band's mass can be far off, and the polarons' values with them."]}, "run_times": {"this_property": ["r²SCAN DFPT Γ-point phonons, permittivity and Born charges with their ground state (8 atoms, 5×5×5 k-mesh, further k-points of its own for the field's response): 23 s on 16 vCPUs (AMD EPYC).", "r²SCAN single point with band energies, 4 runs (8 atoms, 75 k-points): from 8 s (bands at 3 k-points) to 21 s (bands at 91 k-points) on 4 vCPUs, summing to 51 s.", "Together these used 9.5 vCPU-minutes."]}}